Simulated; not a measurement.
{"title": "On β-ZrF₄(100) with one added ZrF₄ unit, one Zr atom takes 1 CH₃ in exchange for the surface's halide", "sort": "ligand exchange", "process": "A model of a step in thermal atomic layer etching. Materials and reagents are varied systematically, so this pair needn't be a known or workable etch.", "surface": "β-ZrF₄(100) with one added ZrF₄ unit. The reacting atom is the added Zr. As prepared it has 6 F as neighbours, of which 2 F are terminal. But the starting surface here is a rebuilt form that a search found, 0.06 eV below the prepared one in r²SCAN+rVV10, in which the Zr atom has 6 F as neighbours.", "notation": "Each energy is that of its equation's right side less the left, so it's negative where energy is released. What isn't in square brackets is a gas.", "series": [{"series": "On fluorides and fluorinated surfaces, a metal atom takes 1 CH₃ in exchange for the surface's halide", "what_changes": "the surface", "here": "β-ZrF₄(100) with one added ZrF₄ unit"}, {"series": "On surfaces of ZrF₄, a metal atom takes 1 CH₃ in exchange for the surface's halide", "what_changes": "the face or the site", "here": "β-ZrF₄(100) with one added ZrF₄ unit"}, {"series": "On β-ZrF₄(100) with one added ZrF₄ unit, one Zr atom takes 1 of an anionic ligand in exchange for the surface's halide", "what_changes": "the ligand", "here": "CH₃"}, {"series": "On β-ZrF₄(100) with one added ZrF₄ unit, one Zr atom takes one CH₃ after another", "what_changes": "their number", "here": 1}], "method": {"slab": "The slab was cut from the crystal, at r²SCAN+rVV10's lattice, as a stoichiometric and nonpolar one whose ending the learned potential PET-MAD chose. Both its sides were relaxed in r²SCAN+rVV10 before its lowest atoms were held. One formula unit was then put on top, in the lowest place that the potential found, as a model of a rough surface. A search with that potential then led to a lower form of its top, which DFT confirmed and relaxed. For this record DFT relaxed all but the 54 held atoms of the slab's 165 (Zr₃₃F₁₃₂), in a periodic cell of 12.59 by 12.59 Å at 75° (1.54 nm²) that is 35 Å high.", "dft": "Plane-wave PAW DFT in our DFT code, with a cutoff of 570 eV (around which the plane waves fade out), the Γ point alone, Gaussian smearing of 0.02 eV and a dipole correction. Each gas is one molecule in a box, at the same cutoff. Structures were converged on r²SCAN+rVV10's own forces, to 0.03 eV/Å unless a doubt says otherwise, by our optimiser, in which a learned potential only chooses the next point. Each energy is then a single point with a search for lower electronic states, magnetic ones included. The values in HSE06-D3(BJ), rev-vdW-DF2, RPBE and ωB97M-V are such single points on r²SCAN+rVV10's structures, and not those methods' own minima or saddles. RPBE has no dispersion term, so can put a state that dispersion binds, as it does a large adsorbed molecule, far too high.", "search": "Each changed surface was searched with the potential PET-MAD-S 1.6, learned from r²SCAN without spin, with D3(BJ) added, in 144 to 480 relaxations from random starts, short hot dynamics, ligands placed anew and hops of anions. Only forms in which every ligand is whole and bonded to the reacting atom, and no other metal atom has moved by over 1.6 Å, were counted. Those counts include a deeper search, from new starts and with more moves of anions, for the surface without its Zr atom and 4 F. The vacancy was also searched without the limit on moves, which gained 0.1 eV at most. More starts were then made from these states' forms and their relatives' (with other ligands, or more or fewer, on this slab or a like one), and most were first relaxed and ranked with a second learned potential. Such a start led DFT to the given form of [the starting surface]. This record's counts and times leave out that ranking, and the starts that weren't kept. Molecules' shapes and spins were searched with the learned potential OrbMol-v2. DFT relaxed the lowest one or few of each, and its own lowest is given. A lower form may exist.", "crystal": "The bulk crystal is ZrF₄ in the space group C2/c, relaxed in r²SCAN+rVV10, with a 3×3×4 mesh of k-points."}, "known_errors": ["This sort missed our check against the temperatures at which chlorosilanes and TiCl₄ begin to etch fluoride powders, which tests only an order. Over 17 cases, the energy of an atom's whole removal from one flat face in r²SCAN+rVV10 put 28 of 38 like pairs (74%) in the measured order, where the mark was 75% and chance gives 50%. Those cases rest on seven slabs, and no other ligand or sort of surface was tested.", "A search with twice the effort and another seed led DFT to a form of one of the changed surfaces over 0.1 eV lower in 11 of 46 repeated cases (by up to 1.33 eV). Those repeats were made without any deeper search. On halides, slabs with 1.5 to 2.1 times the atoms changed 12 cases' energies by 0.076 eV on average (2.1% of their mean size), and by at most 0.22. VASP, on the same structures and where it found the same total moments, changed 26 cases' energies by 0.035 eV on average (1.3% of their mean size), and by at most 0.18. A finer k-mesh changed 24 cases' energies by 0.007 eV on average (0.2% of their mean size), and by at most 0.08.", "With two or more ligands on the atom, one search alone can miss a far lower form. ", "Molecules and crystals passed our check of the changes between like cases, against measured or tabulated enthalpies, which include the vibrations that these energies lack. r²SCAN+rVV10's mean errors, with their shares of the enthalpies' mean size, were 0.17 eV (5%) for 19 sublimations of halides, 0.10 eV (9%) for 13 gaseous dimers and adducts, 0.31 eV (33%) for 9 gas reactions that each exchange two to four F for Cl (half of it from InF₃ alone) and 0.33 eV (35%) for 4 reactions that form gaseous acetylacetonates. In the first two groups its values mostly lie above the enthalpies. On r²SCAN+rVV10's structures the four shares were 4, 8, 50 and 52% in HSE06-D3(BJ); 11, 10, 39 and 46% in rev-vdW-DF2; 43, 42, 41 and 53% in RPBE; 4, 5, 35 and 24% in ωB97M-V.", "Energies are electronic ones, extrapolated to no smearing, with no zero-point, thermal or entropy terms and no spin–orbit coupling. They hold for this slab and coverage, and the slab's size wasn't varied for this case.", "These are differences between minima. No barrier was calculated, nor any decomposition of the ligands, and each gas is the one written molecule, though some would condense or form larger ones."], "values": [{"quantity": "energy to take up the last ligand from its acid", "definition": "[the starting surface] + CH₄ → [the surface with 1 CH₃ on its Zr atom and 1 F fewer] + HF", "eV": {"r²SCAN+rVV10": 2.47, "HSE06-D3(BJ)": 2.14, "rev-vdW-DF2": 2.24, "RPBE": 1.73, "ωB97M-V": 2.45}, "agreement": "The 4 methods with dispersion agree on the sign, and span 0.33 eV, or 13% of r²SCAN+rVV10's value. RPBE, without dispersion, has the same sign as r²SCAN+rVV10."}, {"quantity": "energy for the atom to leave with its ligands", "definition": "[the surface with 1 CH₃ on its Zr atom and 1 F fewer] → [the surface without its Zr atom and 4 F] + ZrF₃(CH₃)", "eV": {"r²SCAN+rVV10": 2.01, "HSE06-D3(BJ)": 1.65, "rev-vdW-DF2": 1.3, "RPBE": -0.28, "ωB97M-V": 1.99}, "agreement": "The 4 methods with dispersion agree on the sign, and span 0.71 eV, or 35% of r²SCAN+rVV10's value. RPBE, without dispersion, has the opposite sign to r²SCAN+rVV10."}, {"quantity": "energy for the atom to leave as its plain halide", "definition": "[the starting surface] → [the surface without its Zr atom and 4 F] + ZrF₄", "eV": {"r²SCAN+rVV10": 2.1, "HSE06-D3(BJ)": 1.54, "rev-vdW-DF2": 1.21, "RPBE": -0.87, "ωB97M-V": 2.12}, "agreement": "The 4 methods with dispersion agree on the sign, and span 0.91 eV, or 43% of r²SCAN+rVV10's value. RPBE, without dispersion, has the opposite sign to r²SCAN+rVV10."}, {"quantity": "energy of the whole removal from this site", "definition": "[the starting surface] + CH₄ → [the surface without its Zr atom and 4 F] + ZrF₃(CH₃) + HF", "eV": {"r²SCAN+rVV10": 4.49, "HSE06-D3(BJ)": 3.8, "rev-vdW-DF2": 3.54, "RPBE": 1.45, "ωB97M-V": 4.45}, "agreement": "The 4 methods with dispersion agree on the sign, and span 0.95 eV, or 21% of r²SCAN+rVV10's value. RPBE, without dispersion, has the same sign as r²SCAN+rVV10."}, {"quantity": "energy of the whole removal from the bulk crystal", "definition": "[one Zr atom's share of the bulk crystal] + CH₄ → ZrF₃(CH₃) + HF", "eV": {"r²SCAN+rVV10": 4.98, "HSE06-D3(BJ)": 4.55, "rev-vdW-DF2": 4.22, "RPBE": 2.7, "ωB97M-V": 4.95}, "agreement": "The 4 methods with dispersion agree on the sign, and span 0.76 eV, or 15% of r²SCAN+rVV10's value. RPBE, without dispersion, has the same sign as r²SCAN+rVV10."}, {"quantity": "energy to take up the last ligand from another reagent", "definition": "[the starting surface] + Al(CH₃)₃ → [the surface with 1 CH₃ on its Zr atom and 1 F fewer] + AlF(CH₃)₂", "eV": {"r²SCAN+rVV10": 0.3, "HSE06-D3(BJ)": 0.11, "rev-vdW-DF2": 0.14, "RPBE": -0.33, "ωB97M-V": 0.34}, "agreement": "The 4 methods with dispersion agree on the sign, and span 0.23 eV, or 77% of r²SCAN+rVV10's value. RPBE, without dispersion, has the opposite sign to r²SCAN+rVV10."}, {"quantity": "energy of the whole removal from this site by that reagent", "definition": "[the starting surface] + Al(CH₃)₃ → [the surface without its Zr atom and 4 F] + ZrF₃(CH₃) + AlF(CH₃)₂", "eV": {"r²SCAN+rVV10": 2.31, "HSE06-D3(BJ)": 1.76, "rev-vdW-DF2": 1.44, "RPBE": -0.61, "ωB97M-V": 2.33}, "agreement": "The 4 methods with dispersion agree on the sign, and span 0.89 eV, or 39% of r²SCAN+rVV10's value. RPBE, without dispersion, has the opposite sign to r²SCAN+rVV10."}], "notes": ["HSE06-D3(BJ), rev-vdW-DF2 and above all RPBE put the prepared surface below the rebuilt one, which shifts their values wherever only one side is rebuilt.", "In the search for the surface with 1 CH₃ on its Zr atom and 1 F fewer, the learned potential met a form 1.34 eV below its own lowest, in which a ligand broke up or bonded to another atom than a metal's, and which DFT didn't calculate. That potential is unreliable where electrons pass to such a metal: it put a hydride on ZrF₄ 2.2 eV lower with its H moved to an F, which in r²SCAN+rVV10 is 2.7 eV higher."], "states": {"about": "All of these are r²SCAN+rVV10's, unless a key names another method. An atom's number is its place in the cell, and a bonded neighbour is any atom within about 1.3 times the sum of the covalent radii. A slab's gap and edges are those of the whole thin slab at its k-points, surface states and underside included, so they aren't the material's own. Where a molecule has no bound empty level, its LUMO is a state of its box. The dipole is the whole cell's, and is positive where its positive end is on top. Numbers differ from state to state. Positions are those of the reacting atom, its ligands and their bonded neighbours, or of the atoms around a vacancy, with the vacuum along +z.", "each": [{"state": "the starting surface", "formula": "Zr₃₃F₁₃₂", "other_starts_relaxed_by_dft_lie_higher_by_eV": [0.06], "bonded_neighbours_Å": {"Zr161": "F164 1.88, F146 2.00, F165 2.04, F162 2.07, F141 2.07, F163 2.08"}, "bonds_that_tie_it_to_the_surface_Å": {"Zr161": [2.0, 2.04, 2.07, 2.07, 2.08]}, "bader_charges_e": {"Zr161": 2.88}, "gap_eV": {"r²SCAN+rVV10": 5.35, "HSE06-D3(BJ)": 6.89}, "band_edges_from_the_vacuum_eV": {"r²SCAN+rVV10": {"highest_filled": -10.2, "lowest_empty": -4.84}, "HSE06-D3(BJ)": {"highest_filled": -11.37, "lowest_empty": -4.48}}, "dipole_e_Å": 0.36, "positions_Å": "F141 9.02 8.54 17.37; F146 10.94 7.50 18.76; Zr161 9.47 8.69 19.39; F162 7.69 9.72 19.18; F163 10.50 10.39 18.79; F164 9.75 8.88 21.24; F165 8.31 7.00 19.41"}, {"state": "the surface with 1 CH₃ on its Zr atom and 1 F fewer", "formula": "Zr₃₃CH₃F₁₃₁", "other_starts_relaxed_by_dft_lie_higher_by_eV": [0.15, 0.61, 0.61], "bonded_neighbours_Å": {"Zr160": "F163 1.89, F145 2.06, F164 2.14, F161 2.17, F162 2.21, C165 2.18"}, "bonds_that_tie_it_to_the_surface_Å": {"Zr160": [2.06, 2.14, 2.17, 2.21]}, "ligands'_bonds_to_metal_atoms_Å": ["CH₃: C165–Zr160 2.18"], "rise_from_its_starting_place_Å": 0.37, "bader_charges_e": {"Zr160": 2.68, "C165": -0.49, "sum over the ligands": -0.43}, "gap_eV": {"r²SCAN+rVV10": 2.26, "HSE06-D3(BJ)": 3.28}, "band_edges_from_the_vacuum_eV": {"r²SCAN+rVV10": {"highest_filled": -7.37, "lowest_empty": -5.11}, "HSE06-D3(BJ)": {"highest_filled": -8.05, "lowest_empty": -4.77}}, "dipole_e_Å": 0.14, "positions_Å": "F145 10.66 7.76 18.29; Zr160 9.61 8.74 19.76; F161 7.86 9.62 18.84; F162 10.75 10.39 18.83; F163 9.34 10.03 21.11; F164 8.27 7.14 19.29; C165 10.41 7.38 21.25; H166 10.62 6.38 20.86; H167 11.35 7.84 21.56; H168 9.78 7.29 22.14"}, {"state": "CH₄", "formula": "CH₄", "bonded_neighbours_Å": {"H1": "C2 1.09"}, "bader_charges_e": {"H1": -0.01, "C2": 0.02}}, {"state": "HF", "formula": "HF", "bonded_neighbours_Å": {"H1": "F2 0.92"}, "bader_charges_e": {"H1": 0.72, "F2": -0.72}}, {"state": "the surface without its Zr atom and 4 F", "formula": "Zr₃₂F₁₂₈", "other_starts_relaxed_by_dft_lie_higher_by_eV": [0.28], "bonded_neighbours_Å": {"F141": "Zr21 1.88", "F160": "Zr23 1.87", "Zr21": "F141 1.88, F142 1.91, F114 2.12, F111 2.14, F127 2.17, F110 2.21, F128 2.25", "Zr30": "F147 1.87, F128 2.02, F117 2.04, F134 2.04, F139 2.05, F109 2.12", "Zr26": "F148 1.87, F118 2.07, F122 2.08, F120 2.08, F125 2.10, F126 2.15, F121 2.20", "Zr22": "8 F at 2.07 to 2.14"}, "gap_eV": {"r²SCAN+rVV10": 5.56, "HSE06-D3(BJ)": 7.06}, "dipole_e_Å": 0.02, "positions_Å": "Zr21 5.99 9.62 17.95; Zr22 8.85 8.41 15.14; Zr26 12.36 7.21 17.04; Zr30 7.30 5.73 17.91; F141 6.92 10.15 19.50; F160 11.33 11.30 18.92"}, {"state": "ZrF₃(CH₃)", "formula": "ZrCH₃F₃", "bonded_neighbours_Å": {"Zr1": "F4 1.90, F3 1.90, F2 1.90, C5 2.21"}, "bader_charges_e": {"Zr1": 2.6, "F2": -0.7, "F3": -0.7, "F4": -0.7, "C5": -0.53}, "homo_lumo_gap_eV": {"r²SCAN+rVV10": 5.3, "HSE06-D3(BJ)": 6.34}, "positions_Å": "Zr1 8.90 8.37 7.95; F2 8.98 9.43 9.53; F3 9.47 6.58 8.26; F4 9.82 9.17 6.50; C5 6.78 8.26 7.36; H6 6.17 7.81 8.16; H7 6.38 9.25 7.15; H8 6.65 7.65 6.46"}, {"state": "ZrF₄", "formula": "ZrF₄", "bonded_neighbours_Å": {"Zr1": "F5 1.90, F3 1.90, F2 1.90, F4 1.90"}, "bader_charges_e": {"Zr1": 2.75, "F5": -0.69}}, {"state": "Al(CH₃)₃", "formula": "AlC₃H₉", "bonded_neighbours_Å": {"Al1": "C2 1.95, C10 1.95, C6 1.95"}, "bader_charges_e": {"Al1": 2.35, "C10": -0.75}}, {"state": "AlF(CH₃)₂", "formula": "AlC₂H₆F", "bonded_neighbours_Å": {"Al1": "F2 1.66, C3 1.94, C7 1.94"}, "bader_charges_e": {"Al1": 2.41, "F2": -0.89, "C7": -0.77}}]}, "run_times": ["r²SCAN+rVV10 relaxation in our DFT code, with the learned potential PET-MAD choosing the steps, 10 runs (160 to 168 atoms): 61 to 524 s each on 16 vCPUs (AMD EPYC, AMD EPYC 9755, Intel Xeon).", "r²SCAN+rVV10 single point in our DFT code, with a search for lower electronic states, 10 runs (160 to 168 atoms): 142 to 400 s each on 16 vCPUs (AMD EPYC, AMD EPYC 9755, Intel Xeon).", "search for low forms with the learned potential PET-MAD and D3(BJ), 5 runs (160 to 168 atoms): 2,609 to 4,687 s each on 16 vCPUs (AMD EPYC, Intel Xeon).", "search for low forms with the learned potential PET-MAD and D3(BJ) (165 atoms): 3,458 s on 32 vCPUs (AMD EPYC).", "rev-vdW-DF2 single point in our DFT code, with a search for lower electronic states, 4 runs (160 to 168 atoms): 96 to 187 s each on 16 vCPUs (AMD EPYC, AMD EPYC 9755).", "RPBE single point in our DFT code, with a search for lower electronic states, 4 runs (160 to 168 atoms): 77 to 147 s each on 16 vCPUs (AMD EPYC, AMD EPYC 9755, Intel Xeon).", "HSE06-D3(BJ) single point in our DFT code, with a search for lower electronic states (165 atoms): 23 s on one H100.", "ωB97M-V single point in our DFT code, with a search for lower electronic states (165 atoms): 79 s on one H100.", "HSE06-D3(BJ) single point in our DFT code, with a search for lower electronic states, 3 runs (160 to 168 atoms): 21 to 30 s each on one H200.", "ωB97M-V single point in our DFT code, with a search for lower electronic states, 3 runs (160 to 168 atoms): 59 to 82 s each on one H200.", "search for a molecule's low forms with the learned potential OrbMol-v2, 6 runs (2 to 13 atoms): 12 to 18 s each on 8 vCPUs (AMD EPYC, Intel Xeon).", "r²SCAN+rVV10 relaxation of a molecule in our DFT code, with the learned potential OrbMol-v2 choosing the steps, 6 runs (2 to 13 atoms): 12 to 30 s each on 16 vCPUs (AMD EPYC).", "r²SCAN+rVV10 single point of a molecule in our DFT code, with a search for lower electronic states, 6 runs (2 to 13 atoms): 32 to 79 s each on 8 vCPUs (AMD EPYC).", "rev-vdW-DF2 single point of a molecule in our DFT code, with a search for lower electronic states, 6 runs (2 to 13 atoms): 18 to 47 s each on 8 vCPUs (AMD EPYC).", "RPBE single point of a molecule in our DFT code, with a search for lower electronic states, 6 runs (2 to 13 atoms): 9 to 28 s each on 8 vCPUs (AMD EPYC).", "HSE06-D3(BJ) single point of a molecule in our DFT code, with a search for lower electronic states, 4 runs (2 to 13 atoms): 19 to 41 s each on 8 vCPUs (AMD EPYC).", "ωB97M-V single point of a molecule in our DFT code, with a search for lower electronic states, 2 runs (2 to 5 atoms): 66 to 72 s each on 8 vCPUs (AMD EPYC).", "HSE06-D3(BJ) single point of a molecule in our DFT code, with a search for lower electronic states, 2 runs (5 to 8 atoms): 11 to 12 s each on one H200.", "ωB97M-V single point of a molecule in our DFT code, with a search for lower electronic states (8 atoms): 16 s on one H100.", "ωB97M-V single point of a molecule in our DFT code, with a search for lower electronic states, 3 runs (5 to 13 atoms): 14 to 19 s each on one H200.", "a run of our DFT code that needed more memory, 2 runs (10 to 13 atoms): 31 to 49 s each on 8 vCPUs (AMD EPYC).", "r²SCAN+rVV10 single point of the bulk crystal in our DFT code, with a search for lower electronic states (30 atoms): 18 s on 16 vCPUs (AMD EPYC).", "rev-vdW-DF2 single point of the bulk crystal in our DFT code, with a search for lower electronic states (30 atoms): 11 s on 16 vCPUs (AMD EPYC).", "RPBE single point of the bulk crystal in our DFT code, with a search for lower electronic states (30 atoms): 10 s on 16 vCPUs (AMD EPYC).", "HSE06-D3(BJ) single point of the bulk crystal in our DFT code, with a search for lower electronic states (30 atoms): 23 s on one H200.", "ωB97M-V single point of the bulk crystal in our DFT code, with a search for lower electronic states (30 atoms): 36 s on one H200."]}